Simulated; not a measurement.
{"formula": "Ti2Ge", "space_group": "P4/nmm", "property": "phonon-limited electrical resistivity", "method": {"name": "An attempt at harmonic phonons and their coupling to each spin's electrons by linear response in PBEsol, without spin–orbit coupling", "program": "dft", "known_error": "It leaves out magnons and disorder of the spins, and in our tests it gave 0.24 to 0.79 times the measured resistivities of seven magnets that are ordered at 300 K, and Fe's current a polarisation of 21%, against 77% measured in a film (arXiv:2412.20531)."}, "notes": ["It's in PBEsol since we don't run r²SCAN's linear response on magnets.", "The remaining notes are on the crystal's structure and ground state.", "r²SCAN can give a metal moments that are too large, or that the real one lacks, and can choose the wrong order."], "caution": "The crystal's structure or ground state is in some doubt; see the notes after the results.", "structure": {"origin_choice": 2, "cell": {"a": 3.708, "c": 7.133}, "sites": [["Ti", "2a", 0.75, 0.25, 0], ["Ti", "2c", 0.25, 0.25, 0.3576], ["Ge", "2c", 0.25, 0.25, 0.7252]], "relaxed_in": "r²SCAN", "starting_structure": "a calculated one from the Alexandria database"}, "values": {"resistivity_300K_microohm_cm": null}, "ground_state": {"method": "r²SCAN", "program": "dft", "energy_above_hull_meV_per_atom": 25, "magnetic_order": "antiferromagnetic"}, "notes_on_the_results": {"notes": ["No value is given. PBEsol loses its moments, so the response would be of another state than the ground state's. Either state may be the real one.", "The remaining notes are on the crystal's structure and ground state.", "The crystal lies 25 meV per atom above another structure of this formula, one from Alexandria in space group P-62m.", "In its magnetic order, a distortion strains the crystal by up to 0.5% and shifts atoms by up to 0.01 Å, which is averaged out in the structure that is given."]}, "run_times": {"this_property": ["PBEsol single point (24 atoms, 36 k-points, spin-polarised): 60 s on 4 vCPUs (Intel Xeon).", "PBEsol single point, 2 runs (24 atoms, 240 k-points): 13 s and 24 s (spin-polarised) on 16 vCPUs (AMD EPYC).", "PBEsol relaxation (24 atoms, 108 k-points, 7 steps): 40 s on 16 vCPUs (Intel Xeon).", "Together these used 25 vCPU-minutes."]}}